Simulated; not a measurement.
{"formula": "MgAl2O4", "space_group": "Fd-3m", "property": "core-level shift in X-ray photoemission", "of": {"line": "O 1s", "reference": "IrO₂, in space group 136"}, "method": {"name": "r²SCAN without spin–orbit coupling, with a core electron taken out of one atom in a supercell of 112 atoms, and the valence electrons relaxed (ΔSCF). Our own script subtracts the reference crystal's result", "program": "VASP 6.6.1, with our DFT code and pydefect 0.10.1 for a charged supercell's images", "known_error": "In our tests on 16 lines of oxides with a gap, 11 shifts were 0.4 to 1.5 eV above the measured ones, by 1.1 on average, and the others, which were Ti's and those of the narrow-gap Bi₂O₂Se, were up to 0.8 below them."}, "notes": ["The hole leaves the supercell charged. The screening part includes a correction of +0.70 eV for its periodic images, with the electrons' permittivity of 2.9 that our DFT code gives in r²SCAN.", "Counted from the valence band's top, as the known error's measurements of such crystals are too, a shift tells as much of that top as of the atom's charge. Counted from the Fermi level, as most spectra are, the line would lie higher by up to that top's real distance from the conduction band. The top is r²SCAN's, whose error differs between kinds of state, so a small shift between two crystals with unlike tops may be the functional's.", "A positive shift is a higher binding energy than the reference's. The initial-state part is from the level's depth in the ground state, and the screening part is positive where the hole is screened less well than in the reference. Satellites, vibrations and surfaces are left out.", "The level's depth is from the crystal's own cell, and the screening part from two runs of the supercell with the same settings, with the hole and without. There the hole's atom is a species of its own, and the others may have softer PAW files.", "The reference was calculated at its measured structure.", "The remaining notes are on the crystal's structure and ground state.", "The gap in r²SCAN is typically 20 to 30% too narrow, by our tests."], "values": {"binding_energy_from_the_valence_band_top_eV": 528.36, "binding_energy_shift_eV": -1.64, "initial_state_part_eV": -4.42, "screening_part_eV": 2.78, "counted_from": "the valence band's top", "reference_counted_from": "the Fermi level"}, "structure": {"origin_choice": 2, "cell": {"a": 8.085}, "sites": [["Mg", "8a", 0.125, 0.125, 0.125], ["Al", "16d", 0.5, 0.5, 0.5], ["O", "32e", 0.2636, 0.2636, 0.2636]], "relaxed_in": "r²SCAN", "starting_structure": "a measured one from the Crystallography Open Database"}, "ground_state": {"method": "r²SCAN", "program": "our DFT code", "energy_above_hull_meV_per_atom": 0, "magnetic_order": "none"}, "run_times": {"this_property": ["Our DFT code, r²SCAN DFPT permittivity and Born charges with their ground state (14 atoms, 4×4×4 k-mesh, 4×4×4 k-mesh for the density and further k-points of its own for the field's response): 11 s on 4 vCPUs (AMD EPYC).", "pydefect, image-charge correction: 2 s on 4 vCPUs (AMD EPYC).", "Its runs, timed or not, include those on its reference."]}}